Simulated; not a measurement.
{"fragment": "SiH2OC(CH3)(CHC(CH3)(O))", "formula": "SiC5H9O2", "face": "CoSi₂(110)", "about": "Part of a network of reactions for the thermal atomic layer deposition of CoSi2 on itself. The slab was cut from the crystal at rev-vdW-DF2's lattice (a = 5.349 Å), and is 7.6 Å thick, with its lowest 60% of atoms held and Co and Si outermost. In rev-vdW-DF2 its surface energy is 16% above that of the lowest face that was tried, (111), at chemical potentials midway between those of the film's equilibria with its two neighbouring solids. In rev-vdW-DF2's tests of this slab with Cl, CO and an adatom, a finer k-mesh than the energies' moved an energy of adsorption by up to 0.03 eV (1.8%), a wider cell (where the site was the same) by 0.02 eV (1.3%), and more held layers by 0.03 eV (1.8%), where the percentages are of those energies' mean size.", "method": "Plane-wave PAW DFT. rev-vdW-DF2 made the structures and vibrations, from starts that learned potentials proposed, and r²SCAN+rVV10, optB88-vdW and RPBE are single points on those structures. optB88-vdW is close kin to rev-vdW-DF2, so their agreement shows little, and RPBE has no dispersion, so it binds large fragments too weakly. A star marks what is adsorbed. Each fragment is alone in its cell on a clean face, where a film that grows is crowded and rough. Energies are electronic, with no zero-point energy unless they say so. The slab is Co30Si60, with its lowest 54 atoms held, in a cell of 1.21 nm² by 25 Å, with a dipole correction. Its k-mesh is 2×2 shifted for structures and 3×3 shifted for energies, which are extrapolated from a Gaussian smearing of 0.2 eV. Each energy had a search for lower electronic states. rev-vdW-DF2's also tested for a magnet, and the other methods have spin only where it found one. Free molecules and solids were relaxed in rev-vdW-DF2 too, in cells and meshes of their own, and each method has one cutoff for them and the slab. Atoms count as bonded within 1.22 times the sum of their covalent radii plus 0.1 Å, and hollows of different stacking aren't told apart. Wavenumbers are with the slab held still, so by the reduced mass the stretch of a bond to one of its atoms is too low, by up to about half where that atom is much the lighter.", "search": "The learned potential PET-MAD relaxed 112 starts, which were made by docking it at random sites. It then tried 96 changes to the lowest. Another learned potential relaxed 144 more starts. DFT relaxed 5 of the proposed structures.", "known_errors": ["Against 9 binding energies of H, O and small molecules on Ru, Rh and Ir, derived from measurements, the mean absolute error was 0.33 eV (29% of the mean size) in rev-vdW-DF2, 0.49 (43%) in r²SCAN+rVV10, 0.33 (29%) in optB88-vdW and 0.29 (25%) in RPBE. In rev-vdW-DF2, all of them were too strong. RPBE's error is mostly that of NH₃ and two alkanes, which it binds too weakly or not at all. In rev-vdW-DF2, 7 differences between them of over 0.2 eV (0.61 on average) were 25% off, and 100% had the right sign. So rev-vdW-DF2 missed our pass mark (0.2 eV and 25%, with differences under 50% off and 85% right in sign). Trends between faces are barely tested. No measured case had a halogen, a precursor or a large ligand, or was on Mo or a compound.", "A random 75 early fragments were searched again, about three times as hard and from another seed. In rev-vdW-DF2 that found a state over 0.1 eV lower (3% of a mean formation energy) in 6 of them, by at most 0.8 eV. The larger ones among them had had about 50 to 65 starts on PET-MAD, where later ones have 112."], "first_starts_that_became_something_else_on_PET-MAD": {"cyclo[C(CH3)CHC(CH3)OSiHO]* + H*": 8, "SiHOC(CH3)(CHC(CH3)(O))* + H*": 7, "cyclo[C(CH3)(CHC(CH3)(O))OSiH]* + H*": 3, "SiH3OC(CC(CH3)(O))(CH3)*": 1, "others": 6}, "formation_energy_eV": {"reaction": "5 CH4(g) + 2 H2O(g) + SiH4(g) → SiH2OC(CH3)(CHC(CH3)(O))* + 9.5 H2(g)", "rev-vdW-DF2": 2.56, "r²SCAN+rVV10": 2.7, "optB88-vdW": 2.57, "RPBE": 5.49, "range": "2.93 eV, 88% of their mean size (0.14 eV without RPBE)", "signs": "agree"}, "in_rev-vdW-DF2": {"bonded": "C to 1 Co (×2); O to 1 Si (×2); C to 1 Si; Si to 1 Co and 2 Si; H to 1 Co", "bonds_to_the_slab_Å": {"C5–Co(s)": [2.1], "O6–Si(s)": [1.72], "C7–Co(s)": [2.09], "C9–Si(s)": [1.94], "O14–Si(s)": [2.02], "Si15–Co(s)": [2.23], "Si15–Si(s)": [2.36, 2.85], "H17–Co(s)": [1.61]}, "own_bonds_Å": {"C1–C5": 1.5, "C5–O6": 1.42, "C5–C7": 1.43, "C7–C9": 1.51, "C9–C10": 1.51, "C9–O14": 1.5, "O14–Si15": 1.74, "Si15–H16": 1.49, "Si15–H17": 1.7}, "bader_charge_e": -1.77, "bader_charges_e": {"C1": 0.04, "C5": 0.38, "O6": -1.29, "C7": -0.14, "C9": -0.18, "C10": 0.03, "O14": -1.38, "Si15": 1.74}, "work_function_eV": {"clean": 5.09, "with_it": 4.35}, "d_band_centre_of_the_bonded_atoms_when_clean_eV": -1.17, "largest_move_of_a_slab_atom_Å": 0.31, "poses_and_their_eV_above_it_on_the_structures_mesh": [["C to 1 Co (×2); O to 1 Si (×2); C to 1 Si; Si to 1 Co and 2 Si; H to 1 Co", 0.0], ["C to 1 Si; O to 1 Si; C to 1 Co (×2); Si to 1 Co and 1 Si; H to 1 Co", 0.05], ["C to 1 Co (×2); O to 1 Si; C to 1 Si; Si to 1 Co and 1 Si; H to 1 Co", 0.12], ["C to 1 Si (×3); O to 1 Si; Si to 1 Co and 1 Si; H to 1 Co", 0.21], ["C to 1 Co and 1 Si; O to 1 Si; C to 1 Si (×2); Si to 1 Co and 1 Si; H to 1 Co", 0.26]], "structure_Å": "C1 0.00 0.00 2.98; H2 -0.11 0.54 3.93; H3 -0.16 -1.07 3.16; H4 1.03 0.15 2.62; C5 -1.00 0.55 2.00; O6 -0.72 1.90 1.70; C7 -2.33 0.03 1.98; H8 -2.47 -0.86 2.60; C9 -3.58 0.84 1.71; C10 -3.91 1.89 2.76; H11 -3.07 2.59 2.84; H12 -4.07 1.41 3.74; H13 -4.81 2.45 2.47; O14 -4.78 -0.03 1.56; Si15 -5.08 -1.74 1.71; H16 -4.81 -2.11 3.13; H17 -6.77 -1.76 1.72; Co(s) -1.42 -0.32 0.14; Si(s) -0.96 2.09 0.01; Si(s) -3.26 1.38 -0.13; Si(s) -5.96 0.33 -0.04; Co(s) -6.63 -1.90 0.13; Si(s) -4.63 -3.27 -0.02"}, "run_times": ["a search for a fragment's poses with the learned potential PET-MAD (107 atoms): 1,519 s on 16 vCPUs (AMD EPYC).", "relaxations with a learned potential, and not DFT (107 atoms): 28 s on one shared H100.", "rev-vdW-DF2 relaxation of a slab, 6 runs (90 to 107 atoms): 25 to 239 s each on 16 vCPUs (AMD EPYC, Intel Xeon).", "rev-vdW-DF2 single point on a slab, with a search for lower electronic states, 4 runs (90 to 107 atoms): 59 to 470 s each on 16 vCPUs (AMD EPYC, Intel Xeon).", "r²SCAN+rVV10 single point on a slab, with a search for lower electronic states, 2 runs (90 to 107 atoms): 132 to 174 s each on 16 vCPUs (AMD EPYC).", "optB88-vdW single point on a slab, with a search for lower electronic states, 2 runs (90 to 107 atoms): 61 to 154 s each on 16 vCPUs (AMD EPYC, Intel Xeon).", "RPBE single point on a slab, with a search for lower electronic states, 2 runs (90 to 107 atoms): 38 to 127 s each on 16 vCPUs (AMD EPYC, Intel Xeon).", "rev-vdW-DF2 force constants of an adsorbate by finite differences in the DFT code, 3 runs (107 atoms): 840 to 1,123 s each on 16 vCPUs (Intel Xeon)."]}